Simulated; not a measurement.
{"formula": "RhSi", "space_group": "P2_1/c", "property": "Raman spectrum", "method": {"name": "harmonic modes at Γ, from force constants by perturbation theory in r²SCAN", "program": "The DFT code, with our own scripts for the modes and their symmetries", "known_error": "In our tests on 8 metals, half of 23 measured Raman lines were met within 2.1%, but three were 13 to 15% off."}, "notes": ["Only a few kinds of bond are examined in naming a mode's motion, so it may also stretch others.", "The lines' areas aren't calculated.", "The k-points can move a metal's low modes far: in our tests a denser mesh raised one by half in one metal, and made a large imaginary one real in another.", "The remaining notes are on the crystal's structure and ground state.", "A real form can lie above another if it is made at high pressure or temperature. DFT can also misrank two forms, as r²SCAN puts rutile above anatase, and hcp Co above bcc."], "caution": "Some of these results are doubtful; see the notes after them.", "structure": {"cell": {"a": 4.563, "b": 4.567, "c": 5.584, "beta": 114.92}, "sites": [["Rh", "4e", 0.2, 0.1432, 0.3802], ["Si", "4e", 0.2851, 0.646, 0.5555]], "relaxed_in": "r²SCAN", "starting_structure": "a measured one from the Crystallography Open Database"}, "values": {"lines_allowed_by_symmetry": 12, "strongest_line_cm-1": null, "strongest_line_percent_of_area": null, "strongest_line_efficiency_1e-9_per_cm_per_sr": null, "total_efficiency_1e-9_per_cm_per_sr": null, "lines": [{"frequency_cm-1": 129, "symmetry": "Ag", "kinetic_energy_and_motion": "Rh 85%, Si 15%"}, {"frequency_cm-1": 170, "symmetry": "Ag", "kinetic_energy_and_motion": "Rh 92%"}, {"frequency_cm-1": 192, "symmetry": "Bg", "kinetic_energy_and_motion": "Rh 92%"}, {"frequency_cm-1": 210, "symmetry": "Bg", "kinetic_energy_and_motion": "Rh 91%"}, {"frequency_cm-1": 236, "symmetry": "Ag", "kinetic_energy_and_motion": "Rh 82%, Si 18%"}, {"frequency_cm-1": 242, "symmetry": "Bg", "kinetic_energy_and_motion": "Rh 87%"}, {"frequency_cm-1": 251, "symmetry": "Ag", "kinetic_energy_and_motion": "Si 74%, Rh 26%"}, {"frequency_cm-1": 266, "symmetry": "Bg", "kinetic_energy_and_motion": "Si 88%"}, {"frequency_cm-1": 321, "symmetry": "Ag", "kinetic_energy_and_motion": "Si 89%; stretches Rh–Si"}, {"frequency_cm-1": 343, "symmetry": "Bg", "kinetic_energy_and_motion": "Si 91%; stretches Rh–Si"}, {"frequency_cm-1": 387, "symmetry": "Ag", "kinetic_energy_and_motion": "Si 96%; stretches Rh–Si"}, {"frequency_cm-1": 418, "symmetry": "Bg", "kinetic_energy_and_motion": "Si 91%; stretches Rh–Si"}], "optical_modes_by_where_symmetry_allows_them": {"Raman": "6Ag + 6Bg", "infrared": "5Au + 4Bu"}}, "ground_state": {"method": "r²SCAN", "program": "dft", "energy_above_hull_meV_per_atom": 24, "magnetic_order": "none"}, "notes_on_the_results": {"notes": ["In r²SCAN the crystal has no gap, so any laser would be in resonance.", "A separate calculation of its harmonic spectrum, by frozen waves, found no imaginary mode at its own wavevectors.", "The remaining notes are on the crystal's structure and ground state.", "The crystal lies 24 meV per atom above another structure of this formula, one from the Materials Project in space group Pnma."]}, "run_times": {"this_property": ["r²SCAN DFPT Γ-point phonons with their ground state (8 atoms, 864 k-points): 16 min on 16 vCPUs (Intel Xeon)."]}}